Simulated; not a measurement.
{"material": "monolayer WSe₂ on graphite", "family": "contacts to monolayer semiconductors", "design": {"channel": "WSe2", "contact": "graphite", "face": null}, "system": "monolayer WSe₂ on graphite", "channel": "WSe₂", "contact": "graphite", "contact_structure": "Bernal", "contact_face": "(0001)", "method": "One unstrained sheet on a slab of the contact, relaxed in r²SCAN+rVV10 by our DFT code, with 0.1 eV of Gaussian smearing, from a structure that the learned potential PET-MAD had chosen and relaxed. The free sheet's HSE06 band edges, with spin–orbit shifts from r²SCAN in VASP, are placed by the electrostatic potential at the sheet's innermost atoms. The values are the cells' weighted mean.", "check_against_measurements": {"summary": "Against published spectra of 18 monolayers on clean conductors (such as those of Bruix et al.), hole barriers were 0.20 eV off (root mean square, and 0.64 at worst), and the change from one channel to another 0.13 eV off, while three monolayer transistors' electron barriers (Xing et al. and Liu et al.) were 0.16 to 0.63 eV under the calculated ones. The change from one contact to another is much less sure: in those spectra it was 0.23 eV off, no better than predicting no change (0.20), and in devices, mostly of thicker flakes that were calculated as one sheet, it was 0.34 eV off against 0.42, a gain that rests on one laboratory's series, with only 5 of 14 large calculated changes measured at half their size or more. One more measured contact gave no result, as its relaxation didn't settle. A later comparison, with one spectrum each of MoSSe, WSSe, PtTe₂, phosphorene, arsenene and PbI₂ (such as that of Sakano et al.), was worse: their hole barriers were 0.38 eV off (0.73 for phosphorene), and a change of channel 0.41 eV, against 0.73 for predicting none. Beyond those, only the dichalcogenides of Mo and W, PtSe₂, InSe and GaSe were compared. The other properties, the metallic compounds and most of the other contacts weren't.", "properties": {"electron barrier": {"bar": "missed, with an error of 0.23 eV in a change of contact in spectra, against 0.20 for predicting no change, though it met the bar in devices and, over all the spectra, for a change of channel", "least_change_taken_as_resolved": "0.45 eV"}, "hole barrier": {"bar": "missed, with an error of 0.23 eV in a change of contact in spectra, against 0.20 for predicting no change, though it met the bar in devices and, over all the spectra, for a change of channel", "least_change_taken_as_resolved": "0.45 eV"}}, "failed": {"a barrier's change between two contacts, against spectra": "an error in a change of 0.23 eV, against a bar of 0.40 and 0.20 for predicting no change, though it beat that against devices"}}, "limits": "This is an ideal, clean and static contact to an undoped sheet, unlike a metal that is evaporated straight onto one. The free sheet's edges are moved rigidly, which leaves out the contact's screening of the gap and the mixing of their states. Barriers read from transistors can be far lower. Only Fe, Co and Ni have spin, and no charge density wave is looked for. The sheet can shift one thin slab's work function by up to about 0.3 eV.", "definitions": "The electron barrier is the sheet's conduction edge less the Fermi level, and the hole barrier the Fermi level less its valence edge. The spacing is between the two facing planes of atoms. The work of separation parts the two without letting either relax.", "free_sheet": {"lattice_A": [3.299, 3.299], "ionisation_energy_eV": 5.229, "electron_affinity_eV": 3.48}, "values": {"electron_barrier_eV": 1.022, "hole_barrier_eV": 0.728, "work_function_of_slab_underside_eV": 4.298, "vacuum_level_change_on_adding_sheet_eV": 0.207, "rigid_work_of_separation_J_per_m2": 0.333, "spacing_between_outer_planes_A": 3.536}, "cells": [{"contact_thickness": "3 layers", "contact_strains": [0.0157, 0.0157], "area_A2": 37.7, "weight": 0.473, "values": {"electron_barrier_eV": 1.193, "hole_barrier_eV": 0.557, "work_function_of_slab_underside_eV": 4.453, "vacuum_level_change_on_adding_sheet_eV": 0.223, "rigid_work_of_separation_J_per_m2": 0.33, "spacing_between_outer_planes_A": 3.489}, "largest_force_eV_per_A": 0.008, "structure_from_learned_potential": {"cell_A": [[6.598, 0.0, 0.0], [-3.299, 5.714, 0.0], [0.0, 0.0, 28.169]], "symbols": ["W", "Se", "Se", "W", "Se", "Se", "W", "Se", "Se", "W", "Se", "Se", "C", "C", "C", "C", "C", "C", "C", "C", "C", "C", "C", "C", "C", "C", "C", "C", "C", "C", "C", "C", "C", "C", "C", "C", "C", "C", "C", "C", "C", "C", "C", "C", "C", "C", "C", "C", "C", "C", "C", "C", "C", "C"], "positions_A": [[3.444, 1.184, 19.504], [3.442, 3.089, 21.168], [3.444, 3.089, 17.844], [1.793, 4.044, 19.505], [1.793, 5.946, 21.169], [1.795, 5.946, 17.835], [6.739, 1.184, 19.505], [6.742, 3.089, 21.168], [6.742, 3.089, 17.844], [5.091, 4.042, 19.507], [5.092, 5.946, 21.168], [5.094, 5.945, 17.844], [-0.029, -0.027, 14.259], [2.328, 0.789, 14.254], [0.443, 2.421, 14.253], [-1.442, 4.054, 14.254], [4.684, 1.605, 14.258], [2.799, 3.238, 14.254], [0.914, 4.87, 14.259], [2.328, 4.598, 14.259], [-1.914, 5.414, 14.253], [-0.5, 1.333, 14.258], [4.212, 2.966, 14.252], [3.741, 0.517, 14.259], [1.856, 2.149, 14.256], [-0.029, 3.782, 14.253], [0.0, 0.0, 10.694], [2.356, 0.816, 10.694], [0.471, 2.449, 10.694], [-1.414, 4.081, 10.694], [4.712, 1.632, 10.694], [2.828, 3.265, 10.694], [0.942, 4.897, 10.694], [5.184, 0.272, 10.694], [0.942, 1.088, 10.694], [-0.942, 2.721, 10.694], [3.77, 4.353, 10.694], [3.299, 1.904, 10.694], [1.414, 3.537, 10.694], [-0.471, 5.17, 10.694], [0.0, 0.0, 7.0], [2.356, 0.816, 7.0], [0.471, 2.449, 7.0], [-1.414, 4.081, 7.0], [4.712, 1.632, 7.0], [2.828, 3.265, 7.0], [0.942, 4.897, 7.0], [2.356, 4.625, 7.0], [-1.885, 5.442, 7.0], [-0.471, 1.36, 7.0], [4.241, 2.993, 7.0], [3.77, 0.544, 7.0], [1.885, 2.177, 7.0], [0.0, 3.809, 7.0]]}, "structure_after_dft": {"cell_A": [[6.598, 0.0, 0.0], [-3.299, 5.714, 0.0], [0.0, 0.0, 28.169]], "symbols": ["W", "Se", "Se", "W", "Se", "Se", "W", "Se", "Se", "W", "Se", "Se", "C", "C", "C", "C", "C", "C", "C", "C", "C", "C", "C", "C", "C", "C", "C", "C", "C", "C", "C", "C", "C", "C", "C", "C", "C", "C", "C", "C", "C", "C", "C", "C", "C", "C", "C", "C", "C", "C", "C", "C", "C", "C"], "positions_A": [[3.447, 1.188, 19.243], [3.445, 3.093, 20.908], [3.446, 3.093, 17.578], [1.796, 4.046, 19.243], [1.796, 5.95, 20.908], [1.796, 5.95, 17.577], [6.744, 1.188, 19.243], [6.744, 3.093, 20.908], [6.742, 3.093, 17.578], [5.095, 4.046, 19.244], [5.096, 5.95, 20.908], [5.095, 5.95, 17.579], [-0.023, -0.023, 14.092], [2.333, 0.794, 14.086], [0.448, 2.426, 14.086], [-1.437, 4.058, 14.088], [4.689, 1.61, 14.093], [2.804, 3.242, 14.085], [0.919, 4.874, 14.091], [2.333, 4.602, 14.092], [-1.908, 5.419, 14.086], [-0.494, 1.338, 14.093], [4.218, 2.97, 14.087], [3.746, 0.521, 14.092], [1.862, 2.154, 14.086], [-0.023, 3.786, 14.086], [0.0, 0.0, 10.731], [2.356, 0.816, 10.731], [0.471, 2.449, 10.731], [-1.414, 4.081, 10.731], [4.712, 1.632, 10.731], [2.828, 3.265, 10.731], [0.942, 4.897, 10.731], [5.184, 0.272, 10.731], [0.942, 1.088, 10.731], [-0.942, 2.721, 10.731], [3.77, 4.353, 10.731], [3.299, 1.904, 10.731], [1.414, 3.537, 10.731], [-0.471, 5.17, 10.731], [0.0, 0.0, 7.366], [2.356, 0.816, 7.366], [0.471, 2.449, 7.366], [-1.414, 4.081, 7.366], [4.712, 1.632, 7.366], [2.828, 3.265, 7.366], [0.942, 4.897, 7.366], [2.356, 4.625, 7.366], [-1.885, 5.442, 7.366], [-0.471, 1.36, 7.366], [4.241, 2.993, 7.366], [3.77, 0.544, 7.366], [1.885, 2.177, 7.366], [0.0, 3.809, 7.366]]}}, {"contact_thickness": "3 layers", "contact_strains": [-0.0141, -0.0141], "area_A2": 65.97, "weight": 0.527, "values": {"electron_barrier_eV": 0.868, "hole_barrier_eV": 0.881, "work_function_of_slab_underside_eV": 4.159, "vacuum_level_change_on_adding_sheet_eV": 0.193, "rigid_work_of_separation_J_per_m2": 0.336, "spacing_between_outer_planes_A": 3.578}, "largest_force_eV_per_A": 0.032, "structure_from_learned_potential": {"cell_A": [[-1.649, 8.57, 0.0], [-6.598, -5.714, 0.0], [0.0, 0.0, 28.158]], "symbols": ["W", "Se", "Se", "W", "Se", "Se", "W", "Se", "Se", "W", "Se", "Se", "W", "Se", "Se", "W", "Se", "Se", "W", "Se", "Se", "C", "C", "C", "C", "C", "C", "C", "C", "C", "C", "C", "C", "C", "C", "C", "C", "C", "C", "C", "C", "C", "C", "C", "C", "C", "C", "C", "C", "C", "C", "C", "C", "C", "C", "C", "C", "C", "C", "C", "C", "C", "C", "C", "C", "C", "C", "C", "C", "C", "C", "C", "C", "C", "C", "C", "C", "C", "C", "C", "C", "C", "C", "C", "C", "C", "C", "C", "C", "C", "C", "C", "C", "C", "C", "C", "C", "C", "C"], "positions_A": [[-7.945, 1.08, 19.495], [-7.944, 2.985, 21.158], [-7.944, 2.984, 17.831], [-9.594, 3.938, 19.495], [-9.594, 5.842, 21.158], [-9.594, 5.841, 17.83], [-6.295, 3.937, 19.494], [-6.295, 5.841, 21.158], [-6.293, 5.841, 17.831], [-7.945, 6.794, 19.495], [-7.944, 8.698, 21.157], [-7.942, 8.698, 17.833], [-2.997, 3.937, 19.494], [-2.996, 5.841, 21.158], [-2.995, 5.84, 17.829], [-4.645, 6.794, 19.495], [-4.646, 8.699, 21.158], [-4.644, 8.698, 17.832], [-6.295, 9.653, 19.494], [-6.294, 11.556, 21.158], [-6.293, 11.557, 17.826], [0.036, 0.011, 14.291], [-0.979, 2.21, 14.295], [-2.375, 0.232, 14.294], [-3.771, -1.746, 14.298], [-5.166, -3.724, 14.301], [-1.994, 4.407, 14.308], [-3.39, 2.429, 14.317], [-4.786, 0.451, 14.297], [-6.181, -1.526, 14.289], [-3.01, 6.604, 14.299], [-4.405, 4.627, 14.324], [-5.801, 2.649, 14.311], [-7.196, 0.671, 14.292], [-7.07, 2.063, 14.297], [-6.435, -4.31, 14.295], [-1.233, -0.574, 14.293], [-4.278, 6.019, 14.309], [-5.674, 4.041, 14.317], [-0.853, 3.601, 14.294], [-2.248, 1.623, 14.303], [-3.643, -0.354, 14.293], [-5.04, -2.332, 14.293], [-1.868, 5.799, 14.299], [-3.263, 3.821, 14.323], [-4.659, 1.843, 14.31], [-6.054, -0.135, 14.288], [0.0, 0.0, 10.765], [-1.015, 2.198, 10.765], [-2.411, 0.22, 10.765], [-3.806, -1.758, 10.765], [-5.202, -3.736, 10.765], [-2.03, 4.395, 10.765], [-3.426, 2.417, 10.765], [-4.821, 0.44, 10.765], [-6.217, -1.538, 10.765], [-3.045, 6.593, 10.765], [-4.441, 4.615, 10.765], [-5.836, 2.637, 10.765], [-7.232, 0.659, 10.765], [-1.776, 7.179, 10.765], [-1.142, 0.806, 10.765], [-2.538, -1.172, 10.765], [-3.933, -3.15, 10.765], [-6.978, 3.443, 10.765], [-2.157, 3.003, 10.765], [-3.552, 1.026, 10.765], [-4.948, -0.952, 10.765], [-6.344, -2.93, 10.765], [-3.172, 5.201, 10.765], [-4.568, 3.223, 10.765], [-5.963, 1.245, 10.765], [-7.359, -0.732, 10.765], [0.0, 0.0, 7.0], [-1.015, 2.198, 7.0], [-2.411, 0.22, 7.0], [-3.806, -1.758, 7.0], [-5.202, -3.736, 7.0], [-2.03, 4.395, 7.0], [-3.426, 2.417, 7.0], [-4.821, 0.44, 7.0], [-6.217, -1.538, 7.0], [-3.045, 6.593, 7.0], [-4.441, 4.615, 7.0], [-5.836, 2.637, 7.0], [-7.232, 0.659, 7.0], [-7.105, 2.051, 7.0], [-6.471, -4.322, 7.0], [-1.269, -0.586, 7.0], [-4.314, 6.007, 7.0], [-5.709, 4.029, 7.0], [-0.888, 3.589, 7.0], [-2.284, 1.612, 7.0], [-3.679, -0.366, 7.0], [-5.075, -2.344, 7.0], [-1.903, 5.787, 7.0], [-3.299, 3.809, 7.0], [-4.694, 1.831, 7.0], [-6.09, -0.146, 7.0]]}, "structure_after_dft": {"cell_A": [[-1.649, 8.57, 0.0], [-6.598, -5.714, 0.0], [0.0, 0.0, 28.158]], "symbols": ["W", "Se", "Se", "W", "Se", "Se", "W", "Se", "Se", "W", "Se", "Se", "W", "Se", "Se", "W", "Se", "Se", "W", "Se", "Se", "C", "C", "C", "C", "C", "C", "C", "C", "C", "C", "C", "C", "C", "C", "C", "C", "C", "C", "C", "C", "C", "C", "C", "C", "C", "C", "C", "C", "C", "C", "C", "C", "C", "C", "C", "C", "C", "C", "C", "C", "C", "C", "C", "C", "C", "C", "C", "C", "C", "C", "C", "C", "C", "C", "C", "C", "C", "C", "C", "C", "C", "C", "C", "C", "C", "C", "C", "C", "C", "C", "C", "C", "C", "C", "C", "C", "C", "C"], "positions_A": [[-7.943, 1.082, 19.46], [-7.943, 2.986, 21.125], [-7.943, 2.986, 17.792], [-9.592, 3.938, 19.46], [-9.591, 5.843, 21.126], [-9.593, 5.844, 17.794], [-6.293, 3.938, 19.46], [-6.293, 5.843, 21.126], [-6.292, 5.843, 17.793], [-7.942, 6.796, 19.46], [-7.943, 8.7, 21.125], [-7.943, 8.7, 17.794], [-2.995, 3.938, 19.461], [-2.994, 5.843, 21.126], [-2.995, 5.842, 17.794], [-4.644, 6.795, 19.46], [-4.644, 8.7, 21.126], [-4.644, 8.7, 17.793], [-6.293, 9.652, 19.46], [-6.294, 11.556, 21.126], [-6.293, 11.557, 17.794], [0.037, 0.012, 14.199], [-0.978, 2.21, 14.206], [-2.374, 0.232, 14.205], [-3.77, -1.746, 14.212], [-5.165, -3.723, 14.213], [-1.993, 4.408, 14.226], [-3.389, 2.429, 14.234], [-4.785, 0.452, 14.21], [-6.18, -1.526, 14.202], [-3.008, 6.606, 14.216], [-4.404, 4.628, 14.242], [-5.8, 2.649, 14.225], [-7.195, 0.672, 14.206], [-7.068, 2.064, 14.208], [-6.434, -4.31, 14.202], [-1.232, -0.574, 14.202], [-4.277, 6.019, 14.227], [-5.673, 4.041, 14.232], [-0.851, 3.602, 14.21], [-2.247, 1.624, 14.215], [-3.642, -0.354, 14.207], [-5.038, -2.332, 14.207], [-1.866, 5.8, 14.217], [-3.262, 3.821, 14.243], [-4.658, 1.844, 14.227], [-6.053, -0.134, 14.203], [0.0, 0.0, 10.734], [-1.015, 2.198, 10.734], [-2.411, 0.22, 10.734], [-3.806, -1.758, 10.734], [-5.202, -3.736, 10.734], [-2.03, 4.395, 10.734], [-3.426, 2.417, 10.734], [-4.821, 0.44, 10.734], [-6.217, -1.538, 10.734], [-3.045, 6.593, 10.734], [-4.441, 4.615, 10.734], [-5.836, 2.637, 10.734], [-7.232, 0.659, 10.734], [-1.776, 7.179, 10.734], [-1.142, 0.806, 10.734], [-2.538, -1.172, 10.734], [-3.933, -3.15, 10.734], [-6.978, 3.443, 10.734], [-2.157, 3.003, 10.734], [-3.552, 1.026, 10.734], [-4.948, -0.952, 10.734], [-6.344, -2.93, 10.734], [-3.172, 5.201, 10.734], [-4.568, 3.223, 10.734], [-5.963, 1.245, 10.734], [-7.359, -0.732, 10.734], [0.0, 0.0, 7.144], [-1.015, 2.198, 7.144], [-2.411, 0.22, 7.144], [-3.806, -1.758, 7.144], [-5.202, -3.736, 7.144], [-2.03, 4.395, 7.144], [-3.426, 2.417, 7.144], [-4.821, 0.44, 7.144], [-6.217, -1.538, 7.144], [-3.045, 6.593, 7.144], [-4.441, 4.615, 7.144], [-5.836, 2.637, 7.144], [-7.232, 0.659, 7.144], [-7.105, 2.051, 7.144], [-6.471, -4.322, 7.144], [-1.269, -0.586, 7.144], [-4.314, 6.007, 7.144], [-5.709, 4.029, 7.144], [-0.888, 3.589, 7.144], [-2.284, 1.612, 7.144], [-3.679, -0.366, 7.144], [-5.075, -2.344, 7.144], [-1.903, 5.787, 7.144], [-3.299, 3.809, 7.144], [-4.694, 1.831, 7.144], [-6.09, -0.146, 7.144]]}}], "run_times": ["starting structure from the learned potential PET-MAD, 2 runs (54 to 99 atoms): 57 to 101 s each on 16 vCPUs (AMD EPYC).", "r²SCAN+rVV10 relaxation in our DFT code (54 atoms): 205 s on 16 vCPUs (AMD EPYC).", "r²SCAN+rVV10 single point in our DFT code (54 atoms): 96 s on 16 vCPUs (AMD EPYC).", "r²SCAN+rVV10 single points on the whole and its two parts in our DFT code (54 atoms): 161 s on 16 vCPUs (Intel Xeon).", "r²SCAN+rVV10 relaxation in our DFT code (99 atoms): 165 s on 60 vCPUs (AMD EPYC).", "r²SCAN+rVV10 single point in our DFT code (99 atoms): 328 s on 60 vCPUs (AMD EPYC).", "r²SCAN+rVV10 single points on the whole and its two parts in our DFT code (99 atoms): 163 s on 60 vCPUs (AMD EPYC)."]}